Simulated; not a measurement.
{"reaction": "Ti(NCO)(OMe)3 → Ti(OMe)3 + NCO", "what": "Loss of NCO from (isocyanato)trimethoxotitanium as a radical, in the gas", "ligands": {"NCO": "isocyanato", "OMe": "methoxo"}, "about": "Each species is calculated as one uncharged molecule in vacuum, in its lowest form found, whatever its form in a real solid, liquid or vapour. Molecules are chosen to fill series, and some have never been made.", "series": ["Loss of NCO from M(NCO)(OMe)3 as a radical, in the gas", "Loss of X from Ti(OMe)3X as a radical, in the gas", "Loss of NCO from Ti(NCO)Z3 as a radical, in the gas"], "method": {"program": "The DFT code, in Gaussian basis sets, with all electrons and scalar relativity (X2C).", "structures": "Shapes, conformers and spins were searched with the learned potential OrbMol-v2. The lowest few of each spin were then relaxed in PBE0-D3(BJ), which also gave the harmonic vibrations. That used x2c-TZVPPall on C and H, and the energies' basis on other atoms.", "energies": "Single points on those structures, each with a search for lower electronic states, in x2c-TZVPPall (quadruple zeta from K on) with added diffuse functions, and with no counterpoise correction. Open shells are unrestricted, and so is a singlet where that lowers it. Each species has the spin that is lowest in ωB97M-V, which is the main method. ωB97M(2) is a double hybrid. Its second-order term can fail badly for a partly filled d shell, above all in the first row.", "CCSD(T)": "On restricted Hartree–Fock orbitals, in x2c-TZVPPall, plus MP2's change on going to x2c-QZVPPall with added diffuse functions. Hf to Hg instead have cc-pwCVTZ-PP and cc-pwCVQZ-PP, with core potentials. The valence is correlated, with any shells just under it, and the rest is frozen. It isn't extrapolated to a complete basis.", "thermal_terms": "An ideal gas at 1 bar, of rigid rotors with PBE0-D3(BJ)'s unscaled harmonic vibrations. The entropy of modes under about 100 cm⁻¹ is damped by Grimme's formula. Only one conformer counts, so entropies and free energies of floppy molecules are rough. All the methods share these terms, and the spin–orbit shift.", "charges_and_bond_orders": "Intrinsic charges and spin populations come from the DFT code's own form of intrinsic atomic orbitals, and bond orders are Wiberg–Mayer indices in similar orbitals.", "spin_orbit_coupling": "Only degenerate radicals' first-order lowering is counted, from their PBE0 orbitals, or for a free atom from the DFT code's built-in PBE atom."}, "check_against_measurements": "This reaction counts as unchecked, as the check had too few cases like it. On 30 measured transition metals' bond enthalpies (nearly all to F, Cl or methyl, and none of them to Zr or Hf), ωB97M-V is off by a mean of 18 kJ/mol (4.8%), and passes the marks that were set beforehand.", "check_of_the_search": "Of 139 random reactions that were searched again, with 2.5 times the effort and other random starts, 0 of 263 species and 2 of 32 saddles came out over 4 kJ/mol lower. The largest fall in a barrier was 41 kJ/mol (13%). The reaction enthalpies moved by a mean of 0.1 kJ/mol (0.04%). That leaves out 1 whose repeat hadn't ended.", "products_less_reactants": {"enthalpy_at_298_K_kJ_per_mol": {"ωB97M-V": 409.2, "PBE0-D3(BJ)": 421.1, "r²SCAN-D4": 438.7, "ωB97M(2)": 431.0, "CCSD(T)": 430.4}, "agreement": "The 5 values agree on its sign. They span 30 kJ/mol, or 7% of ωB97M-V's.", "its_parts_kJ_per_mol": {"ωB97M-V electronic energy": 419.0, "spin–orbit shift": -0.5, "PBE0-D3(BJ) zero-point energy": -11.4, "heating to 298 K": 2.2}, "PBE0-D3(BJ)_entropy_at_298_K_J_per_mol_K": 181, "ωB97M-V_Gibbs_energy_at_1_bar_kJ_per_mol": {"298 K": 355, "500 K": 317, "700 K": 278}, "D3(BJ)_dispersion's_part_of_PBE0's_value_kJ_per_mol": 10.1}, "the_broken_bond_in_PBE0-D3(BJ)": {"ligand": "NCO", "distances_Å": {"Ti–N": 1.926}, "bond_order": 0.73, "relaxed_force_constant_N_per_m": 287, "ligand's_intrinsic_charge_e": -0.51, "ligand's_Bader_charge_e": -0.69, "electronic_energy_to_part_the_unrelaxed_fragments_kJ_per_mol": 478, "their_relaxation_afterwards_kJ_per_mol": {"the rest": -45, "the ligand": -3}}, "ceilings_on_the_rate": {"method": "A rough ceiling, as no path was searched: the equilibrium constant, times the rate at which the two products would rejoin if every collision of hard spheres 5 Å across did so, and at most kT/h. A barrier to rejoining, a change of spin or the need to line up makes the real rate lower, perhaps by powers of ten. It's the forward rate alone, in the high-pressure limit, so a small molecule at a reactor's pressure can be far slower, and a surface far faster. The rates aren't checked against measurements, and an error of 10 kJ/mol changes one 8-fold at 300 °C. The methods share their entropies, whose error can be tenfold too, and isn't in the spread.", "200 °C": {"log10_of_the_rate_per_s": {"ωB97M-V": -25.7, "PBE0-D3(BJ)": -27.0, "r²SCAN-D4": -29.0, "ωB97M(2)": -28.1, "CCSD(T)": -28.0}, "spread_across_methods_in_powers_of_ten": 3.3, "in_ωB97M-V": {"set_by": "the products' parting", "ΔH_kJ_per_mol": 408, "log10_of_the_prefactor_of_exp(−ΔH/RT)_per_s": 19.3}}, "300 °C": {"log10_of_the_rate_per_s": {"ωB97M-V": -17.8, "PBE0-D3(BJ)": -18.9, "r²SCAN-D4": -20.5, "ωB97M(2)": -19.8, "CCSD(T)": -19.7}, "spread_across_methods_in_powers_of_ten": 2.7, "in_ωB97M-V": {"set_by": "the products' parting", "ΔH_kJ_per_mol": 407, "log10_of_the_prefactor_of_exp(−ΔH/RT)_per_s": 19.3}}, "400 °C": {"log10_of_the_rate_per_s": {"ωB97M-V": -12.2, "PBE0-D3(BJ)": -13.2, "r²SCAN-D4": -14.5, "ωB97M(2)": -13.9, "CCSD(T)": -13.9}, "spread_across_methods_in_powers_of_ten": 2.3, "in_ωB97M-V": {"set_by": "the products' parting", "ΔH_kJ_per_mol": 406, "log10_of_the_prefactor_of_exp(−ΔH/RT)_per_s": 19.3}}}, "species": [{"species": "Ti(NCO)(OMe)3", "name": "(isocyanato)trimethoxotitanium", "formula": "C4H9NO4Ti", "spin": "singlet", "starts_relaxed": {"by the learned potential": 32, "by DFT, until clearly higher": 2}, "in_PBE0-D3(BJ)": {"bonds_to_the_centre": [{"ligand": "NCO", "count": 1, "distances_Å": {"Ti–N": 1.926}, "bond_order": 0.73, "relaxed_force_constant_N_per_m": 287, "ligand's_intrinsic_charge_e": -0.51}, {"ligand": "OMe", "count": 3, "distances_Å": {"Ti–O": 1.771}, "bond_order": 1.04, "relaxed_force_constant_N_per_m": 381, "ligand's_intrinsic_charge_e": -0.32}], "angles_degrees": {"N–Ti–O": [109, 110], "O–Ti–O": [109]}, "centre's_charge_e": {"intrinsic": 1.49, "Bader": 2.32}, "dipole_moment_D": 5.14, "highest_filled_level_eV": -7.86, "orbital_gap_eV": 6.55, "zero_point_energy_kJ_per_mol": 364.0, "entropy_at_298_K_J_per_mol_K": 519, "strongest_harmonic_infrared_bands_[cm⁻¹,km/mol]": [[653, 385], [1171, 315], [1191, 922], [1226, 284], [2348, 2174]], "atoms_Å": "Ti 0.000 0.000 0.000; O 3.477 -1.817 1.741; C 2.531 -1.322 1.263; N 1.564 -0.816 0.774; C 0.581 1.635 -2.512; O 0.377 0.574 -1.632; H -0.032 1.500 -3.407; H 0.316 2.589 -2.045; H 1.631 1.672 -2.812; C -2.135 -2.001 -0.862; O -1.310 -1.189 -0.085; H -3.180 -1.845 -0.582; H -2.018 -1.776 -1.927; H -1.884 -3.052 -0.696; C -1.426 1.930 1.889; O -0.509 1.368 1.003; H -2.313 1.298 1.989; H -0.966 2.048 2.874; H -1.734 2.916 1.530"}}, {"species": "Ti(OMe)3", "name": "trimethoxotitanium", "formula": "C3H9O3Ti", "spin": "doublet", "⟨S²⟩_in_ωB97M-V": 0.752, "starts_relaxed": {"by the learned potential": 32, "by DFT, until clearly higher": 1}, "in_PBE0-D3(BJ)": {"bonds_to_the_centre": [{"ligand": "OMe", "count": 3, "distances_Å": {"Ti–O": 1.791}, "bond_order": 0.95, "relaxed_force_constant_N_per_m": 405, "ligand's_intrinsic_charge_e": -0.42}], "angles_degrees": {"O–Ti–O": [120]}, "centre's_charge_e": {"intrinsic": 1.25, "Bader": 1.92}, "centre's_intrinsic_spin_population": 1.07, "dipole_moment_D": 0.03, "highest_filled_level_eV": -5.28, "orbital_gap_eV": 4.35, "zero_point_energy_kJ_per_mol": 325.9, "entropy_at_298_K_J_per_mol_K": 468, "strongest_harmonic_infrared_bands_[cm⁻¹,km/mol]": [[206, 29], [620, 308], [1226, 1595], [3004, 346], [3072, 224]], "atoms_Å": "Ti 0.000 0.000 0.000; C -2.949 -1.004 0.613; O -1.660 -0.564 0.366; H -2.949 -1.786 1.380; H -3.402 -1.415 -0.295; H -3.578 -0.181 0.968; C 1.342 -0.716 -2.787; O 0.753 -0.405 -1.573; H 0.824 -1.552 -3.268; H 2.392 -0.996 -2.649; H 1.306 0.144 -3.464; C 1.593 1.722 2.140; O 0.903 0.973 1.202; H 1.479 2.792 1.937; H 2.661 1.483 2.119; H 1.217 1.525 3.150"}}, {"species": "NCO", "name": "the neutral radical of the isocyanato ligand", "formula": "CNO", "smiles": "[N]=C=O", "spin": "doublet", "⟨S²⟩_in_ωB97M-V": 0.764}], "run_times": ["search over shapes, conformers and spins, with the learned potential OrbMol-v2, 3 runs (3 to 19 atoms): 10 to 220 s each on 4 vCPUs (AMD EPYC).", "PBE0-D3(BJ) relaxations and vibrations, in the DFT code, 2 runs (16 to 19 atoms): 177 to 300 s each on 8 vCPUs (AMD EPYC).", "single points in four functionals, with PBE0's charges and bond orders, in the DFT code, 2 runs (16 to 19 atoms): 147 to 165 s each on 8 vCPUs (AMD EPYC).", "PBE0-D3(BJ) relaxations and vibrations, in the DFT code (3 atoms): 67 s on 4 vCPUs (Intel Xeon).", "single points in four functionals, with PBE0's charges and bond orders, in the DFT code (3 atoms): 20 s on 4 vCPUs (AMD EPYC).", "CCSD(T) in a triple-zeta basis, and MP2 in a quadruple-zeta one, in the DFT code, 2 runs (16 to 19 atoms): 630 to 926 s each on 32 vCPUs (AMD EPYC, Intel Xeon).", "CCSD(T) in a triple-zeta basis, and MP2 in a quadruple-zeta one, in the DFT code, in which at least one calculation stopped for want of memory (16 atoms): 215 s on 16 vCPUs (AMD EPYC).", "CCSD(T) in a triple-zeta basis, and MP2 in a quadruple-zeta one, in the DFT code (3 atoms): 20 s on 4 vCPUs (AMD EPYC).", "PBE0-D3(BJ) single points of the two unrelaxed fragments, in the DFT code (16 atoms): 29 s on 4 vCPUs (AMD EPYC)."]}